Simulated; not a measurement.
{"formula": "BiSeI", "space_group": "Pnma", "property": "an insulator's quasiparticle gap, as photoemission measures it", "method": {"name": "a repeat of G₀W₀, starting from the crystal as relaxed in r²SCAN+rVV10", "program": "VASP 6.6.1", "settings": {"start": "r²SCAN"}, "as_run": ["G₀W₀ was repeated only on a coarser k-mesh and with the smaller bases, with no estimate of the repeat's own error. The corrections for finer meshes and for the largest basis are our DFT code's in both results, and are unchecked."], "by_quantity": ["band gap, least direct gap: G₀W₀ from r²SCAN"], "the_first_calculation_in_general": "One step of many-body perturbation theory corrects a starting functional's band edges for screened exchange and correlation. Excitons, phonons and spin–orbit coupling, which usually lower absorption edges, are left out. Started from r²SCAN it averaged 0.1 eV above 24 simple solids' measured gaps, and started from HSE06 0.3, scattering by 0.2. From r²SCAN, shallow filled d levels left gaps too narrow, by 1.4 eV in CuCl and 0.5 in ZnO, probably partly because our basis is incomplete. Our DFT code calculates the quasiparticle levels. Our own scripts extrapolate them in plane waves and k-points, interpolate the corrections onto the crystal's denser bands, and for heavy atoms may estimate spin–orbit coupling from its effect in r²SCAN."}, "caution": "Some of these results are doubtful; see the notes after them.", "structure": {"cell": {"a": 8.795, "b": 4.226, "c": 10.663}, "sites": [["Bi", "4c", 0.1256, 0.25, 0.1285], ["Se", "4c", 0.3313, 0.25, 0.4511], ["I", "4c", 0.0152, 0.25, 0.6735]], "relaxed_in": "r²SCAN+rVV10", "starting_structure": "a measured one from the Crystallography Open Database"}, "values": {"band_gap_by_G₀W₀_from_r²SCAN_in_eV": 2.37, "least_direct_gap_by_G₀W₀_from_r²SCAN_in_eV": 2.39, "excess_of_the_least_direct_gap_over_the_band_gap_by_G₀W₀_from_r²SCAN_in_eV": 0.02}, "notes_on_the_results": {"notes": ["VASP repeated G₀W₀ from r²SCAN on the ground state's structure, with its own PAW files, on 2 k-points. A band edge lies off that mesh, so the two codes are taken to differ there as they do on it. VASP also repeated the runs that extrapolate the basis, up to a cutoff of 165 eV in the screening, on a coarse mesh. The corrections for finer meshes and higher cutoffs are our DFT code's.", "Band gap by G₀W₀: 2.37 eV with VASP's runs in place of those of our DFT code, against 2.33 from our DFT code alone. The least direct gap is 2.39 eV, against 2.35.", "G₀W₀ was repeated only on a coarser k-mesh and with the smaller bases, with no estimate of the repeat's own error. The corrections for finer meshes and for the largest basis are our DFT code's in both results, and are unchecked."]}, "run_times": {"this_calculation": ["VASP, G₀W₀@r²SCAN quasiparticle energies with their ground state, 2 runs (12 atoms, 2 k-points): 11 min (1,040 bands, 100 eV screening cutoff) and 14 min (1,120 bands, 105 eV screening cutoff) on 16 vCPUs.", "VASP, G₀W₀@r²SCAN quasiparticle energies with their ground state (12 atoms, 2 k-points, 2,040 bands, 165 eV screening cutoff): 26 min on 60 vCPUs (AMD EPYC).", "Together these used 33 vCPU-hours."]}}